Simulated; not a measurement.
{"formula": "Sc2MgIn", "space_group": "Pmmm", "property": "magnetic ground state among collinear orders", "method": {"name": "r²SCAN", "program": "dft", "known_error": "On metals with no moment on V to Ni or in an f shell in our tests, it told rightly whether a magnet has a net moment or is an antiferromagnet in 4 of 7, gave moments to 7 of 18 that have no magnetic order, and made weak magnets' moments several times too large. Its competing phases and elements may have used any of our builds. Put on one zero, their energies agreed within 0.13 meV per atom in nine of ten, but about one magnetic run in fifty ended in another state."}, "notes": ["The moments are spins alone, and a site's is that within a sphere whose radius is about 0.4 of its atom's shortest bond."], "caution": "Some of these results are doubtful; see the notes after them.", "structure": {"cell": {"a": 3.255, "b": 4.33, "c": 6.437}, "sites": [["Sc", "2q", 0, 0, 0.2561], ["Mg", "1f", 0.5, 0.5, 0], ["In", "1h", 0.5, 0.5, 0.5]], "relaxed_in": "r²SCAN", "starting_structure": "a calculated one from the Alexandria database"}, "values": {"magnetic_order": "antiferromagnetic", "kind_of_order_is_decided_in_this_method": false, "net_moment_μB_per_formula_unit": 0.0, "site_moments_μB": {"Sc": [0.27, -0.27]}, "list_of_orders": [{"order": "the ground state's order (spins opposed in none of the Sc–Sc pairs at 3.30 Å and all at 4.32 Å)", "energy_meV_per_magnetic_atom": -0.1}, {"order": "parallel spins", "energy_meV_per_magnetic_atom": 0}, {"order": "spins opposed in none of the Sc–Sc pairs at 3.30 Å and half at 4.32 Å", "energy_meV_per_magnetic_atom": 1.4}, {"order": "spins opposed in all of the Sc–Sc pairs at 3.30 Å and all at 4.32 Å", "energy_meV_per_magnetic_atom": 1.9}]}, "ground_state": {"method": "r²SCAN", "program": "dft", "energy_above_hull_meV_per_atom": 43}, "notes_on_the_results": {"notes": ["By their coarse meshes of k-points, the list's energies can be several meV off.", "The crystal lies 43 meV per atom above another structure of this formula, one from OQMD in space group Cmcm.", "The magnetic order is undecided, since the lowest states are too close to rank with confidence. One of them has a net moment of 0.6 μB per formula unit, and the values are for another. Spins are parallel out to 3.30 Å, and opposed in all of the Sc–Sc pairs at 4.33 Å and in none at 4.52 Å. The spins form alternating (010) layers, 4.3 Å apart. DFT often gives a metal weak moments that the real one lacks, so this one's may not be real.", "This is the lowest state found from 18 collinear starts. The list's distances and energies, per Sc, are from rougher runs with fewer k-points, on the structure relaxed from parallel spins. With the two compared states relaxed and with the full k-points, this state lies 0.5 meV per Sc below parallel spins. The list leaves out further states, from +3.0 up."]}}